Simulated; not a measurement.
{"formula": "BaZrN2", "space_group": "P4/nmm", "property": "point defect", "of": {"defect": "interstitial Zr"}, "method": {"name": "r²SCAN supercell at one k-point, searched from several starting structures in PBEsol, relaxed in VASP, given its energies by single points in our DFT code, corrected for its size, and set against HSE06's band edges", "program": "VASP 6.6.1 for the supercells' structures, with our DFT code for their energies, our DFT code for the band edges and the permittivity, and pydefect 0.10.1 for the correction", "known_error": "This sort of defect wasn't checked systematically, but donors' levels deeper than 0.1 eV were 0.4 eV from measured ones on average, and anion vacancies' 0.6 eV; formation energies were 0.5 eV off for Schottky and Frenkel pairs, nearly all in halides, and a like calculation of neutral oxygen vacancies was 0.8 eV off. All those tests but the oxygen vacancies' had VASP's energies for the supercells, and not our DFT code's. The cells weren't relaxed again in our DFT code, which would usually change the energies only slightly."}, "notes": ["Charges from +4 to +2 were calculated, in a supercell of 64 atoms whose images lie 11.8 Å apart. There, at one mean-value k-point, away from Γ, VASP relaxed nine defect structures with PBEsol, and then, with r²SCAN, the best at each charge that the defect held. A relaxation stops, often at its first step in the second functional, once it is predicted to gain under 4 meV more in the first or 8 meV in the second, and that gain is counted. One that runs out of steps may have up to 50 meV left. The size correction (after Kumagai and Oba) uses a static permittivity of 22 to 34 by axis.", "The remaining notes are on the crystal's structure and ground state.", "The gap in r²SCAN is typically 20 to 30% too narrow, by our tests."], "caution": "Some of these results are doubtful; see the notes after them.", "values": {"host_band_gap_eV": 2.07, "stable_charges": [4, 3, 2, 1, 0], "further_charges_may_be_stable": true, "transition_levels": [{"charges": "+4/+3", "above_valence_band_eV": 1.99, "below_conduction_band_eV": 0.08, "kind": "shallow donor"}, {"charges": "+3/+2", "above_valence_band_eV": 2.02, "below_conduction_band_eV": 0.05, "kind": "shallow donor"}, {"charges": "+2/+1", "above_valence_band_eV": 2.05, "below_conduction_band_eV": 0.02, "kind": "shallow donor"}, {"charges": "+1/0", "above_valence_band_eV": 2.06, "below_conduction_band_eV": 0.0, "kind": "shallow donor"}], "formation_energy_with_fermi_level_at_valence_band_top_eV": {"+4": -3.97, "+3": -1.99, "+2": 0.04, "+1": 2.08, "0": 4.15}, "formation_energy_with_fermi_level_in_mid_gap_eV": 0.17, "growth_for_these_energies": {"favours_the_defect": "most", "chemical_potentials_from_elements_at_0_K_eV": {"Zr": -1.67}, "in_equilibrium_with": ["elemental Ba", "solid ZrN from our own calculations"]}, "opposite_growth": {"chemical_potentials_from_elements_at_0_K_eV": {"Zr": -3.69}, "in_equilibrium_with": ["N₂ gas at 1000 K and 1 bar", "solid Ba₁₂N₇ from our own calculations"], "adds_to_formation_energy_eV": 2.02}}, "structure": {"origin_choice": 2, "cell": {"a": 4.17, "c": 8.404}, "sites": [["Ba", "2c", 0.25, 0.25, 0.3481], ["Zr", "2c", 0.25, 0.25, 0.9124], ["N", "2a", 0.75, 0.25, 0], ["N", "2c", 0.25, 0.25, 0.6755]], "relaxed_in": "r²SCAN", "starting_structure": "a calculated one from the Materials Project"}, "ground_state": {"method": "r²SCAN", "program": "our DFT code", "energy_above_hull_meV_per_atom": 0, "magnetic_order": "none"}, "notes_on_the_results": {"notes": ["Aligned by the mean electrostatic potential, HSE06's valence-band top lies 0.48 eV below r²SCAN's, and its conduction-band bottom 0.15 eV above r²SCAN's, whose gap is 1.43 eV with the supercell's settings. Unless it is said below, a deep level stays put while those edges move, so its depth changes by that edge's shift.", "The formation energies and levels are from single points in our DFT code with r²SCAN, at the same k-point, on the structures that VASP relaxed: the perfect cell's and the defect's at charges of +4, +3 and +2. The elements' energies are our DFT code's too, as the chemical potentials are. The structures, the spins, the orbitals that decide which states count and the band masses are VASP's. So are r²SCAN's own gap and band edges above.", "The level (+4/+3) is shallow: no deeper state of its electron was found by a search that began in PBEsol, and a hydrogen-like model with a calculated band mass of 0.33 free-electron masses binds it by roughly 0.084 eV. The level (+3/+2) is shallow: no deeper state of its electron was found by a search that began in PBEsol, and a hydrogen-like model with a calculated band mass of 0.33 free-electron masses binds it by roughly 0.047 eV. The level (+2/+1) is shallow: no supercell had that charge, and a hydrogen-like model with a calculated band mass of 0.33 free-electron masses binds it by roughly 0.021 eV. The level (+1/0) is shallow: no supercell had that charge, and a hydrogen-like model with a calculated band mass of 0.33 free-electron masses binds it by under 0.01 eV.", "At a charge of +4, it has 4 N at 2.10 Å.", "From its element at 0 K, whatever else that would form, it costs 1.67 eV less.", "Where Zr has a partly filled d or f shell, its levels are less sure, since r²SCAN misplaces such a shell. No run was made at a charge of +1 and 0, so a deeper state there isn't ruled out. No run was made at a negative charge, since the search stops where PBEsol shows no level of the defect's own for more electrons, so such a state isn't ruled out.", "N₂ is taken as no richer than at 1000 K and 1 bar, and all else is at 0 K. With the Fermi level less than 0.99 eV above the valence-band top its energy is below zero, so it would form until it had pushed the Fermi level back.", "The size correction reaches 2.1 eV, so the energy at a charge of +4 is less sure. Only its likeliest places were calculated, so a lower one may have been missed. Only the nearest neighbours are listed, so longer bonds may be left out.", "The remaining notes are on the crystal's structure and ground state.", "Learned potentials relaxed some other structures of this formula and put them higher, and DFT didn't calculate them, so one may still be lower."]}, "run_times": {"this_property": ["Our DFT code, r²SCAN single point, 5 runs: from 3 s (8 atoms, 64 k-points) to 47 s (65 atoms, 1 k-point, spin-polarised, charged cell) on 4 vCPUs (Intel Xeon), summing to 2.1 min.", "Our DFT code, HSE06 single point with band energies (8 atoms, 128 k-points, bands at 1 k-point): 24 s on 16 vCPUs (AMD EPYC).", "Our DFT code, r²SCAN single point with band energies (8 atoms, 128 k-points, bands at 4 k-points): 4 s on 4 vCPUs (Intel Xeon 6975P-C).", "Our DFT code, r²SCAN DFPT Γ-point phonons, permittivity and Born charges with their ground state (8 atoms, 144 k-points, further k-points of its own for the field's response): 68 s on 4 vCPUs (Intel Xeon 6975P-C).", "pydefect, finite-size charge corrections, 12 runs: 2 to 3 s each on 4 vCPUs, summing to 26 s.", "Its runs, timed or not, include those on the perfect crystal, and any on an element, but not those behind its hull of competing phases."]}}